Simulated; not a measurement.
{"formula": "Ca4Al6WO16", "space_group": "I-4", "property": "spin–orbit splittings at the band edges", "method": {"name": "r²SCAN with spin–orbit coupling", "program": "dft", "known_error": "In our tests on 11 semiconductors with no atom heavier than tellurium, r²SCAN's split-off energies were typically 5% under the measured ones (in Carrier and Wei, arXiv:cond-mat/0403409), while its gaps are usually too narrow, and its spin splittings have had only one test against measurement (Sakano et al., arXiv:1205.3005)."}, "notes": ["The bands, and so the gap, were made self-consistent with spin–orbit coupling, with no atom moved.", "The remaining notes are on the crystal's structure and ground state.", "In a wide-gap oxide of Ti, V, Nb, Ta, Mo or W, the gap in r²SCAN is typically 0 to 15% below the measured edge of absorption, by our tests."], "values": {"r²SCAN_gap_without_the_coupling_eV": 4.62, "r²SCAN_gap_with_the_coupling_eV": 4.62, "valence_top_at": "Γ", "conduction_bottom_at": "Γ", "valence_spin_splitting_meV": 0, "valence_spin_splitting_coefficient_α_eV_Å": "under 0.05", "conduction_spin_splitting_meV": 0, "conduction_spin_splitting_coefficient_α_eV_Å": "under 0.05"}, "structure": {"cell": {"a": 9.249, "c": 9.456}, "sites": [["Ca", "8g", 0.2137, 0.2494, 0.0164], ["Al", "2a", 0, 0, 0], ["Al", "2b", 0, 0, 0.5], ["Al", "8g", 0.0158, 0.2476, 0.7437], ["W", "2c", 0, 0.5, 0.25], ["O", "8g", 0.0153, 0.8434, 0.9024], ["O", "8g", 0.0209, 0.3448, 0.1412], ["O", "8g", 0.0688, 0.1496, 0.5942], ["O", "8g", 0.1484, 0.667, 0.7081]], "relaxed_in": "r²SCAN", "starting_structure": "a calculated one from the Alexandria database"}, "ground_state": {"method": "r²SCAN", "program": "dft", "energy_above_hull_meV_per_atom": 35, "magnetic_order": "none"}, "notes_on_the_results": {"notes": ["Without the coupling, neither edge is a threefold level that lies clear of the other bands, so no split-off energy is given.", "Spins at the valence edge: the band's two branches lie within 1 meV of each other. Near Γ they have no splitting that is linear in k, or one with a coefficient under 0.05 eV Å.", "Spins at the conduction edge: the band's two branches lie within 1 meV of each other. Near Γ they have no splitting that is linear in k, or one with a coefficient under 0.05 eV Å. The fit gives about 0.016, which is too small to be resolved here."]}, "run_times": {"this_property": ["r²SCAN+SOC single point with band energies (27 atoms, 3×3×3 k-mesh, with a search for the band edges over many further k-points): 75 s on 16 vCPUs (AMD EPYC)."]}}